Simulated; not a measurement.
{"formula": "Tl2SnS3", "space_group": "C2/m", "property": "relaxed structure and ground state", "method": {"name": "PBE0", "program": "dft", "in_general": "The crystal is relaxed with density functional theory in a plane-wave PAW code, using PBE0, a hybrid functional with a quarter of exact exchange, with spin. DFT starts from a learned potential's guess (PET-MAD or PET-OMat) where that lies near the starting structure, and from the starting structure too where the guess goes far. A few collinear magnetic orders are tried wherever a moment survives, and the relaxation keeps the starting symmetry unless such an order lowers it. All this is at 0 K, for perfectly ordered crystals, without zero-point energy, spin–orbit coupling, a Hubbard U or long-range dispersion forces. Here r²SCAN relaxes each crystal first and searches its magnetic orders. PBE0 then relaxes it again on a coarser k-mesh, and its energy is corrected to the usual mesh by the change that r²SCAN shows between the two. In HSE06, where we tested it, that leaves an error of about 2 meV per atom in an insulator, and up to 20 in a metal. Where both functionals give a crystal no moments and a gap of over 0.15 eV, and r²SCAN shows that the coarser mesh displaces its structure, that is corrected in the same way.", "caveats": ["Spin–orbit coupling, which is left out, may narrow this gap. In our tests on 202 insulators with thallium, pooled over methods from PBE and r²SCAN to hybrids and G₀W₀, it took 0.15 eV off the gap in the median, and up to 1.0."]}, "structure": {"cell": {"a": 24.077, "b": 3.863, "c": 7.504, "beta": 90.21}, "sites": [["Tl", "4i", 0.0126, 0, 0.2502], ["Tl", "4i", 0.1562, 0, 0.7517], ["Sn", "4i", 0.3523, 0, 0.7492], ["S", "4i", 0.2106, 0, 0.2507], ["S", "4i", 0.4117, 0, 0.499], ["S", "4i", 0.4121, 0, 1]], "relaxed_in": "PBE0", "starting_structure": "a measured one from the Crystallography Open Database", "before_relaxation": {"space_group": "C2/m", "cell": {"a": 23.052, "b": 3.837, "c": 7.386, "beta": 94.04}, "sites": [["Tl", "4i", 0.0059, 0, 0.2525], ["Tl", "4i", 0.1636, 0, 0.7875], ["Sn", "4i", 0.3509, 0, 0.7188], ["S", "4i", 0.2141, 0, 0.288], ["S", "4i", 0.4106, 0, 0.472], ["S", "4i", 0.413, 0, 0.9884]]}}, "values": {"volume_Å3_per_atom": 29.08, "density_g_per_cm3": 5.93, "formation_energy_eV_per_atom": -0.457, "band_gap_eV": 2.36, "least_direct_gap_eV": 2.36, "magnetic_order": "none"}, "measured": ["Measured at an unlisted temperature: a = 23.052 Å, b = 3.837 Å, c = 7.386 Å and β = 94.04° (Monatshefte für Chemie 115, 1133, 1984; COD 1540278). The relaxed volume is 7.1% larger. In the measured cell, the relaxed fractional coordinates put every atom within 0.31 Å of its measured place."], "notes_on_the_results": {"notes": ["Relaxed Tl₂SnS₃: space group C2/m, which is within 0.1 Å of space group Cmcm, 12 atoms in the primitive cell, 29.08 Å³ per atom, 5.93 g/cm³", "Neighbours: Tl1 has 8 S (4 at 3.25, 2 at 3.62 and 2 at 3.63 Å), 2 Sn at 3.78 Å and 4 Tl (2 at 3.80 and 2 at 3.86 Å). Tl2 has 6 S (4 at 3.15 and 2 at 3.74 Å) [2 more S at 3.96 to 3.99 Å]. Sn has 4 S (2 at 2.36 and 2 at 2.45 Å) [SnS₄ tetrahedron, angles 104 to 112°]. S1 has 2 Sn at 2.45 Å (104° apart) and 2 Tl at 3.74 Å. S2 has 1 Sn at 2.36 Å and 6 Tl (2 at 3.15, 2 at 3.25 and 2 at 3.63 Å). S3 has 1 Sn at 2.36 Å and 6 Tl (2 at 3.15, 2 at 3.25 and 2 at 3.62 Å). The shortest Sn–Sn distance is 3.86 Å.", "The strongest bonds, judged by their lengths, form layers, and the shortest contact between those is Tl–S at 3.74 Å.", "Formation energy: −0.457 eV per atom, from hcp Tl (space group P6_3/mmc), grey Sn (space group Fd-3m) and orthorhombic S₈ (space group Fddd).", "Magnetism: no moments.", "r²SCAN had relaxed the crystal to 28.29 Å³ per atom.", "Band gap (PBE0): 2.36 eV, direct, at Γ. Spin–orbit coupling, which is left out, may narrow this gap. In our tests on 202 insulators with thallium, pooled over methods from PBE and r²SCAN to hybrids and G₀W₀, it took 0.15 eV off the gap in the median, and up to 1.0. On this structure r²SCAN's gap is 1.35 eV, and direct."]}, "run_times": {"this_calculation": ["r²SCAN single point, 2 runs (12 atoms): 5 s (25 k-points) and 9 s (36 k-points, spin-polarised) on 4 vCPUs (AMD EPYC).", "r²SCAN single point (12 atoms, 160 k-points): 8 s on 16 vCPUs (Intel Xeon).", "r²SCAN relaxation, 3 runs (12 atoms): from 4 s (36 k-points, 2 steps) to 21 s (36 k-points, 11 steps) on 16 vCPUs, summing to 32 s.", "PBE0 relaxation (12 atoms, 25 k-points, 10 steps): 2.1 min on 16 vCPUs (Intel Xeon).", "r²SCAN single point with band energies (12 atoms, 36 k-points, bands at 59 k-points): 17 s on 16 vCPUs (Intel Xeon).", "r²SCAN single point with band energies (12 atoms, 36 k-points, bands at 14 k-points): 7 s on 4 vCPUs (AMD EPYC).", "PBE0 single point with band energies (12 atoms, 64 k-points, bands at 3 k-points): 51 s on 32 vCPUs (Intel Xeon).", "Together these used 77 vCPU-minutes."]}}